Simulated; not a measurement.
{"formula": "Ti3Nb2MoB4", "space_group": "Amm2", "property": "orbital make-up of the electronic states", "method": {"name": "r²SCAN, with Löwdin's projections of the states", "program": "our DFT code", "known_error": "In our tests on 61 crystals, our DFT code and VASP agreed within 0.05 eV on a centre and 1 point on a share nine times in ten, but another choice of orbitals often changes a share by 10 to 60% of itself, and typically moves a centre by 0.1 eV, or by 0.3 for an early metal's d and 0.7 for a metal's p."}, "notes": ["Our DFT code projects the states on free atoms' orbitals, made orthogonal by Löwdin's method, and our own script averages over energy, so counts and shares are approximate.", "A shell's centre is the mean energy of the middle 80% of its filled states, over all its element's atoms, and its marks are the means around their 10% and 90% points. Its count includes its share of the bonds, so a formally empty shell has one too.", "Energies are from the Fermi level, and states are counted down to −17 eV. A shell may have gaps between its marks, so its centre is a mean and needn't be a level. Weight in a distant band can pull a mark far out, and the centre too.", "Densities of states are of both spins, and are converged to about 5%, except beside narrow peaks and in dips. Those at the Fermi level are averaged over about 0.1 eV, so beside a steep edge they take in its tail.", "The rest of the states lies in shells that aren't named, such as most elements' outer s, or in no orbital, as between the atoms. Most metals' empty p shells aren't projected on, so their neighbours' counts and shares take in part of that weight."], "values": {"filled_shells": {"Ti 3d": {"electrons_per_atom": 2.8, "centre_eV": -1.58, "lower_mark_eV": -4.5, "upper_mark_eV": -0.2}, "Nb 4d": {"electrons_per_atom": 4.2, "centre_eV": -2.39, "lower_mark_eV": -6.1, "upper_mark_eV": -0.5}, "Mo 4d": {"electrons_per_atom": 5.2, "centre_eV": -2.57, "lower_mark_eV": -5.8, "upper_mark_eV": -0.7}, "B 2p": {"electrons_per_atom": 2.6, "centre_eV": -3.21, "lower_mark_eV": -6.4, "upper_mark_eV": -1.3}}, "states_at_the_fermi_level_per_eV_per_atom": 0.55, "mean_states_per_eV_per_atom_in_ranges_from_the_fermi_level": {"−1.5 to 0 eV": 0.68, "−0.3 to 0 eV": 0.67, "0 to 0.3 eV": 0.47, "0 to 1.5 eV": 0.34}, "shares_at_the_fermi_level_percent": {"Ti 3d": 54, "Nb 4d": 22, "Mo 4d": 8, "B 2p": 8, "the rest": 8}, "states_at_the_fermi_level_per_eV_per_atom_of_its_element": {"Ti 3d": 0.99, "Nb 4d": 0.6, "Mo 4d": 0.46, "B 2p": 0.11}}, "structure": {"cell": {"a": 3.219, "b": 8.599, "c": 8.56}, "sites": [["Ti", "2a", 0, 0, 0], ["Ti", "4e", 0.5, 0.2478, 0.4251], ["Nb", "4d", 0, 0.1797, 0.6754], ["Mo", "2a", 0, 0, 0.355], ["B", "2b", 0.5, 0, 0.5673], ["B", "2b", 0.5, 0, 0.7828], ["B", "4e", 0.5, 0.104, 0.1787]], "relaxed_in": "r²SCAN", "starting_structure": "a calculated one, made by putting other elements into a structure from the Materials Project or the Crystallography Open Database and relaxing it with the learned potential PET-OMat"}, "ground_state": {"method": "r²SCAN", "program": "our DFT code", "energy_above_hull_meV_per_atom": 32, "magnetic_order": "none"}, "notes_on_the_results": {"notes": ["Within 1.5 eV of the Fermi level the density of states, per eV and atom and averaged over about 0.1 eV, is highest (0.77) at −0.65 eV. Within 1.5 eV of the Fermi level it is lowest (0.22) at +1.10 eV."]}, "run_times": {"this_property": ["Our DFT code, r²SCAN single point with density of states (10 atoms, 396 k-points, 2,420-point k-mesh for the density of states): 34 s on 16 vCPUs (AMD EPYC)."]}}